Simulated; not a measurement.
{"case": "Cl as an interstitial at the interface of Y₃Si₅(0001) on Si(111)", "method": "The results below are calculated by density functional theory, and not measured. Each follows the name of its functional. The learned potential PET-MAD relaxed 192 starting structures. From its lowest, the roomiest holes, forms found in other regions and displacements of the best, r²SCAN in our DFT code (PAW, 500 eV, Gaussian smearing of 0.1 eV) relaxed 31 to 0.02 eV/Å on a shifted 3×2 k-mesh, and gave the listed sites' values on 6×4. The slab has a dipole correction. Its two ends are held, at the distance that PET-MAD's relaxation or else the clean cell gave, unless r²SCAN's stress across it was over 0.3 GPa and so reset that. HSE06, also in our DFT code, ran on the whole cell at r²SCAN's structures. Its value is its difference from r²SCAN on 4×3, added to r²SCAN's. Taking that on 3×2 instead moves the energies and shifts that are given by up to 0.04 eV. For 1 of HSE06's sites our DFT code warned that a state with a gap or unpaired electrons might lie lower, which wasn't pursued. Band edges are the bulk crystal's in the same functional, placed in the cell by the potential at its atoms. For the lower density, only each region's lowest site, and any undistorted rival of a distorted one, were relaxed again by r²SCAN in a wider cell, with spin where they had it and values on 3×3. The meshes leave a change of under about 0.03 eV between the densities unresolved. A site has spin only where a moment is given. Nothing has spin–orbit coupling.", "check_against_measurements": "This method failed its check against measurements: r²SCAN missed 14 segregation and partition energies at silicides and germanides by 0.46 eV (root mean square), against 0.28 eV for guessing zero, though nearly all of those rest on one study each and about half weren't at equilibrium. Its shifts at the lowest site missed 22 measured changes in the effective barrier, mostly at unknown densities of dopant, by 0.26 eV, against 0.29 eV for guessing no change, and had the right sign for only 11 of the 15 that were 0.1 eV or more. No measurement tested the segregation energy from the semiconductor's interior, which site is lowest, the barriers themselves, or any value in HSE06 or at the lower density.", "numerical_checks": "In 24 cases at contacts, r²SCAN single points in VASP came within 0.08 eV of our DFT code's for one segregation energy each and any shift, and a finer k-mesh moved those by up to 0.04 eV. A longer search found no lower site for that energy but for a form of Se in Si that only a dense sheet can take. A slab thinner by a fifth moved four dopants' energies at one contact by up to 0.07 eV from the semiconductor's interior and 0.13 eV from the metal's.", "limits": "This is one ordered interface at 0 K, with one dopant atom in each cell. It has no steps, dislocations, vacancies, clusters or second phases, which can dominate a real sample, and nothing tests whether so much of the dopant would dissolve.", "interface": "Calculated figures here are r²SCAN's, unless another method is named. Y₃Si₅ (AlB₂ type with ordered vacancies, space group P-62m, with a = 6.64 and c = 4.16 Å before straining) is laid with its (0001) face on Si(111), and its [−1 0 1 0] direction along the semiconductor's [1 0 −1]. The semiconductor has r²SCAN's own lattice, and the contact is strained to fit it, by +0.4% both along that direction and across it. This orientation was picked because it fits a small cell, and needn't be the one in which a real film grows. The Si ends in a plane of 6 Si. The next plane has 6 Y, and the one over it 10 Si. The bonds from the semiconductor to the contact, up to 1.2 times the sum of the covalent radii, are 24 Si–Y of 3.02 to 3.09 Å. The slab has 29 Å of the semiconductor under 14 Å of the contact. The contact's far face is held on the strained crystal's sites, and is bare. Hydrogen closes every bond of the semiconductor's far face. The learned potential PET-MAD searched over where each crystal ends and how the two lie, with single atoms of Y and Si added or removed, and r²SCAN relaxed 4 of its lowest structures. The lowest of those was taken. Short anneals with that potential then found no lower arrangement of the same atoms. The search may have missed a lower structure, and kept only abrupt ones, so any mixing or further reaction of the two crystals is left out. The structure wasn't compared with a measured one.", "definitions": "The segregation energy is that of the cell with Cl on the lowest site found at the interface, less that with it on the lowest found in one side's interior, both as an interstitial. It is negative where the dopant prefers the interface, which reaches from about 3.1 Å under the boundary to 4.1 Å over it. The boundary is the height at which Si, below, meets Y₃Si₅. The energies in sites count from that lowest site at the interface. Every cell is neutral and has one dopant, so in an interior too the dopants form a sheet. Its carriers can pass to the other side, 1 to 2 nm away, so that reference isn't a bulk crystal's at a set Fermi level. The shift is the doped cell's barrier for electrons less the clean cell's, from the electrostatic potential at the deep atoms of each side, so that it includes any band bending in the first 1 to 2 nm. The barrier for holes changes by as much the other way. A barrier lies between the Fermi level and a band edge of bulk Si, and is negative where the Fermi level is in that band. Cl was also tried in place of Si or Y, with DFT only where the potential put that near the lowest. Sites that replace different atoms are compared at the chemical potentials that the crystals Si and Y₃Si₅ set.", "warnings": ["Some of these results are doubtful; see the notes after them."], "dopant_density_in_1e14_per_cm2": 1.3, "segregation_energy_eV": {"from the interior of Si": {"r2SCAN": -3.01, "HSE06": -3.08}, "from the interior of Y₃Si₅": {"r2SCAN": -0.93, "HSE06": -1.08}}, "electron_barrier_shift_eV": {"r2SCAN": 0.04, "HSE06": 0.06}, "lowest_site_at_the_interface": {"relaxed_in": "r2SCAN", "place": "the interface", "sort": "as an interstitial", "height_over_the_boundary_A": 0.6, "neighbours": "3 Y at 2.52 to 2.53 Å"}, "partition_energy_eV": {"inside Y₃Si₅ less inside Si": {"r2SCAN": -2.07, "HSE06": -2.0}}, "barriers_eV": {"r2SCAN": {"clean": {"for electrons": 0.1, "for holes": 0.68}, "doped": {"for electrons": 0.14, "for holes": 0.64}}, "HSE06": {"clean": {"for electrons": 0.19, "for holes": 0.96}, "doped": {"for electrons": 0.25, "for holes": 0.9}}}, "at_a_lower_density_in_r2SCAN": {"dopant_density_in_1e14_per_cm2": 0.65, "segregation_energy_eV": {"from the interior of Si": -3.08, "from the interior of Y₃Si₅": 0.07}, "electron_barrier_shift_eV": 0.01, "neighbours_at_the_interface": "3 Y at 2.52 to 2.53 Å"}, "over_all_sorts_of_site_in_r2SCAN": {"lowest_sort": {"at the interface": "as an interstitial", "inside Si": "as an interstitial", "inside Y₃Si₅": "in place of Si"}, "segregation_energy_eV": {"from the interior of Si": -3.01, "from the interior of Y₃Si₅": 0.26}, "electron_barrier_shift_eV": 0.04}, "sites": [{"relaxed_in": "r2SCAN", "place": "the interior of Si", "sort": "as an interstitial", "height_over_the_boundary_A": -15.7, "neighbours": "2 Si at 2.17 to 2.18 Å", "largest_move_of_another_atom_A": 0.8, "counts_as_the_interface": false, "energy_eV": {"r2SCAN": 3.01, "HSE06": 3.08}, "raises_the_upper_ends_levels_against_the_lowers_by_eV": {"r2SCAN": 0.15}}, {"relaxed_in": "r2SCAN", "place": "the interface", "sort": "as an interstitial", "height_over_the_boundary_A": -3.2, "neighbours": "2 Si at 2.11 to 2.18 Å", "largest_move_of_another_atom_A": 0.7, "counts_as_the_interface": true, "energy_eV": {"r2SCAN": 3.24}, "electron_barrier_shift_eV": {"r2SCAN": -0.09}}, {"relaxed_in": "r2SCAN", "place": "the interface", "sort": "as an interstitial", "height_over_the_boundary_A": 0.1, "neighbours": "1 Si at 2.21 Å and 3 Y at 2.66 to 2.67 Å", "largest_move_of_another_atom_A": 0.9, "counts_as_the_interface": true, "energy_eV": {"r2SCAN": 1.25}, "electron_barrier_shift_eV": {"r2SCAN": 0.01}}, {"relaxed_in": "r2SCAN", "place": "the interface", "sort": "as an interstitial", "height_over_the_boundary_A": 0.3, "neighbours": "3 Y at 2.52 to 2.53 Å", "counts_as_the_interface": true, "energy_eV": {"r2SCAN": 1.23}, "electron_barrier_shift_eV": {"r2SCAN": 0.13}}, {"relaxed_in": "r2SCAN", "place": "the interface", "sort": "as an interstitial", "height_over_the_boundary_A": 0.6, "neighbours": "3 Y at 2.52 to 2.53 Å", "counts_as_the_interface": true, "energy_eV": {"r2SCAN": 0.0, "HSE06": 0.0}, "electron_barrier_shift_eV": {"r2SCAN": 0.04, "HSE06": 0.06}}, {"relaxed_in": "r2SCAN", "place": "the interior of Y₃Si₅", "sort": "in place of Si", "height_over_the_boundary_A": 7.2, "neighbours": "6 Y at 2.70 to 3.32 Å and 1 Si at 2.87 Å", "replaces_atom": 152, "moved_off_that_site_A": 0.5, "largest_move_of_another_atom_A": 1.6, "counts_as_the_interface": false, "energy_eV": {"r2SCAN": -0.26}}, {"relaxed_in": "r2SCAN", "place": "the interior of Y₃Si₅", "sort": "as an interstitial", "height_over_the_boundary_A": 7.2, "neighbours": "4 Y at 2.78 to 2.82 Å and 2 Si at 2.81 Å", "largest_move_of_another_atom_A": 1.9, "counts_as_the_interface": false, "energy_eV": {"r2SCAN": 0.93, "HSE06": 1.08}}], "change_in_an_electrons_potential_energy": {"about": "In r²SCAN, with the dopant on that lowest site: the median over the other atoms in slices of 4 Å, against the deep atoms of Si.", "height_over_the_boundary_A": [-30, -27, -22, -17, -14, -10, -6, -2, 2, 6, 11, 15], "eV": [0.0, 0.0, 0.0, 0.0, 0.0, 0.0, 0.0, 0.01, -0.08, -0.04, -0.03, -0.04]}, "structures": {"about": "Cartesian positions in Å, both relaxed in r²SCAN. The doped one has the lowest site at the interface, and began from PET-MAD's relaxed structure. Atoms count from 1.", "cell": [[0.0, 6.6678, 0.0], [-11.5489, 0.0, 0.0], [0.0, 0.0, 60.2262]], "boundary_z": 38.19, "held_atoms": [1, 2, 8, 9, 15, 16, 22, 23, 29, 30, 36, 37, 43, 44, 45, 46, 47, 48, 162, 163, 164, 165, 166, 167, 168, 169, 183, 184, 185, 186, 187, 188, 189, 190], "clean": ["Si -1.926 3.339 7.995", "Si -0.001 4.450 8.755", "Si 0.000 4.450 11.110", "Si -9.624 5.561 11.897", "Si -9.623 5.561 14.254", "Si -7.699 0.004 15.040", "Si -7.698 0.004 17.397", "Si -3.851 0.005 7.995", "Si -1.926 1.116 8.755", "Si -1.925 1.116 11.110", "Si 0.000 2.227 11.897", "Si 0.001 2.227 14.254", "Si -9.623 3.338 15.040", "Si -9.623 3.338 17.397", "Si -9.625 3.339 7.995", "Si -7.700 4.450 8.755", "Si -7.699 4.450 11.110", "Si -5.774 5.561 11.897", "Si -5.774 5.561 14.254", "Si -3.849 0.004 15.040", "Si -3.848 0.004 17.397", "Si -0.001 0.005 7.995", "Si -9.625 1.116 8.755", "Si -9.624 1.116 11.110", "Si -7.699 2.227 11.897", "Si -7.699 2.227 14.254", "Si -5.774 3.338 15.040", "Si -5.773 3.338 17.397", "Si -5.775 3.339 7.995", "Si -3.850 4.450 8.755", "Si -3.850 4.450 11.110", "Si -1.925 5.561 11.897", "Si -1.924 5.561 14.254", "Si 0.001 0.004 15.040", "Si 0.001 0.004 17.397", "Si -7.700 0.005 7.995", "Si -5.776 1.116 8.755", "Si -5.775 1.116 11.110", "Si -3.850 2.227 11.897", "Si -3.849 2.227 14.254", "Si -1.924 3.338 15.040", "Si -1.923 3.338 17.397", "H -1.925 3.338 6.500", "H -3.851 0.006 6.500", "H -9.625 3.338 6.500", "H -0.001 0.005 6.500", "H -5.775 3.339 6.500", "H -7.701 0.005 6.500", "Si -5.773 1.115 18.184", "Si -5.772 1.115 20.541", "Si -3.848 2.226 21.327", "Si -3.847 2.226 23.685", "Si -1.922 3.337 24.471", "Si -1.921 3.337 26.828", "Si 0.004 4.448 27.614", "Si -11.545 4.448 29.972", "Si -9.620 5.558 30.758", "Si -7.698 4.449 18.184", "Si -7.697 4.449 20.541", "Si -5.772 5.560 21.327", "Si -5.772 5.560 23.685", "Si -3.847 0.003 24.471", "Si -3.846 0.003 26.829", "Si -1.921 1.114 27.614", "Si -1.921 1.114 29.972", "Si 0.004 2.225 30.758", "Si -1.923 1.115 18.184", "Si -1.923 1.115 20.541", "Si 0.002 2.226 21.327", "Si 0.003 2.226 23.685", "Si -9.621 3.337 24.471", "Si -9.621 3.337 26.829", "Si -7.696 4.448 27.614", "Si -7.695 4.448 29.972", "Si -5.770 5.558 30.758", "Si -3.848 4.449 18.184", "Si -3.848 4.449 20.541", "Si -1.923 5.560 21.327", "Si -1.922 5.560 23.685", "Si 0.003 0.003 24.471", "Si 0.003 0.003 26.829", "Si -9.621 1.114 27.614", "Si -9.620 1.114 29.972", "Si -7.695 2.225 30.756", "Si -9.623 1.115 18.184", "Si -9.622 1.115 20.541", "Si -7.697 2.226 21.327", "Si -7.697 2.226 23.685", "Si -5.772 3.337 24.471", "Si -5.771 3.337 26.829", "Si -3.846 4.448 27.614", "Si -3.846 4.447 29.972", "Si -1.921 5.559 30.756", "Si 0.001 4.449 18.184", "Si 0.002 4.449 20.541", "Si -9.622 5.560 21.327", "Si -9.621 5.560 23.685", "Si -7.696 0.003 24.471", "Si -7.696 0.003 26.828", "Si -5.771 1.114 27.614", "Si -5.770 1.114 29.972", "Si -3.846 2.225 30.758", "Si -5.770 5.557 33.117", "Si -3.844 6.668 33.892", "Si -3.843 6.671 36.235", "Si -1.920 1.111 37.129", "Si -1.920 5.558 33.113", "Si 0.004 6.668 33.892", "Si -11.545 6.671 36.235", "Si -9.614 1.116 37.134", "Si -3.845 2.224 33.117", "Si -1.920 3.336 33.891", "Si -1.920 3.338 36.233", "Si 0.000 4.450 37.134", "Y -11.506 0.024 39.259", "Y -3.881 0.023 39.259", "Y -1.919 3.292 39.259", "Si -9.343 1.272 41.312", "Si -6.043 1.271 41.312", "Si -1.919 0.796 41.310", "Si -3.844 2.220 41.227", "Si -11.543 2.221 41.227", "Y -11.438 0.060 43.353", "Y -3.948 0.059 43.353", "Y -1.919 3.213 43.356", "Si -11.544 2.224 33.117", "Si -9.618 3.334 33.892", "Si -9.618 3.337 36.235", "Si -7.694 4.445 37.129", "Si -7.695 2.224 33.113", "Si -5.771 3.334 33.892", "Si -5.770 3.337 36.235", "Si -3.839 4.450 37.134", "Si -9.620 5.557 33.117", "Si -7.695 0.002 33.891", "Si -7.694 0.004 36.233", "Si -5.774 1.116 37.134", "Y -5.732 3.357 39.259", "Y -9.656 3.358 39.259", "Y -7.694 6.626 39.259", "Si -3.569 4.605 41.312", "Si -0.269 4.606 41.312", "Si -7.694 4.129 41.310", "Si -9.618 5.555 41.227", "Si -5.769 5.554 41.227", "Y -5.664 3.393 43.353", "Y -9.723 3.394 43.353", "Y -7.693 6.547 43.356", "Si -3.569 4.603 45.432", "Si -0.268 4.604 45.432", "Si -7.693 4.135 45.438", "Si -9.620 5.554 45.422", "Si -5.766 5.553 45.422", "Y -5.667 3.388 47.500", "Y -9.718 3.389 47.500", "Y -7.692 6.550 47.497", "Si -3.565 4.604 49.577", "Si -0.271 4.605 49.577", "Si -7.692 4.119 49.581", "Si -9.618 5.551 49.599", "Si -5.767 5.551 49.599", "Y -5.673 3.384 51.653", "Y -9.710 3.384 51.653", "Y -7.692 6.556 51.653", "Si -3.569 4.599 53.726", "Si -0.265 4.599 53.726", "Si -7.692 4.126 53.726", "Si -9.617 5.553 53.726", "Si -5.767 5.553 53.726", "Si -9.343 1.270 45.432", "Si -6.042 1.269 45.432", "Si -1.918 0.801 45.438", "Si -3.845 2.219 45.422", "Si -11.540 2.220 45.422", "Y -11.441 0.055 47.500", "Y -3.944 0.055 47.500", "Y -1.918 3.217 47.497", "Si -9.339 1.271 49.577", "Si -6.045 1.270 49.577", "Si -1.917 0.785 49.581", "Si -3.843 2.217 49.599", "Si -11.541 2.217 49.599", "Y -11.447 0.050 51.653", "Y -3.936 0.050 51.653", "Y -1.917 3.222 51.653", "Si -9.344 1.265 53.726", "Si -6.040 1.265 53.726", "Si -1.917 0.792 53.726", "Si -3.842 2.219 53.726", "Si -11.541 2.219 53.726"], "doped": ["Si -1.926 3.339 7.861", "Si -0.001 4.450 8.621", "Si -0.001 4.450 10.976", "Si -9.625 5.561 11.764", "Si -9.625 5.561 14.121", "Si -7.700 0.004 14.908", "Si -7.700 0.005 17.266", "Si -3.851 0.005 7.861", "Si -1.926 1.116 8.621", "Si -1.926 1.116 10.976", "Si -0.001 2.227 11.764", "Si -0.001 2.227 14.121", "Si -9.625 3.338 14.908", "Si -9.624 3.338 17.266", "Si -9.625 3.339 7.861", "Si -7.700 4.450 8.621", "Si -7.700 4.450 10.976", "Si -5.775 5.561 11.764", "Si -5.775 5.561 14.121", "Si -3.850 0.004 14.908", "Si -3.850 0.004 17.266", "Si -0.001 0.005 7.861", "Si -9.625 1.116 8.621", "Si -9.625 1.116 10.976", "Si -7.700 2.227 11.764", "Si -7.700 2.227 14.121", "Si -5.775 3.338 14.908", "Si -5.775 3.338 17.266", "Si -5.775 3.339 7.861", "Si -3.850 4.450 8.621", "Si -3.850 4.450 10.976", "Si -1.925 5.561 11.764", "Si -1.925 5.561 14.121", "Si -0.001 0.004 14.908", "Si 0.000 0.004 17.266", "Si -7.700 0.005 7.861", "Si -5.776 1.116 8.621", "Si -5.775 1.116 10.976", "Si -3.850 2.227 11.764", "Si -3.850 2.227 14.121", "Si -1.925 3.338 14.908", "Si -1.925 3.338 17.266", "H -1.925 3.338 6.366", "H -3.851 0.006 6.366", "H -9.625 3.338 6.366", "H -0.001 0.005 6.367", "H -5.775 3.339 6.366", "H -7.701 0.005 6.366", "Si -5.774 1.115 18.052", "Si -5.774 1.115 20.410", "Si -3.850 2.227 21.197", "Si -3.850 2.227 23.555", "Si -1.925 3.338 24.342", "Si -1.924 3.339 26.700", "Si 0.005 4.447 27.482", "Si -11.541 4.446 29.837", "Si -9.622 5.559 30.640", "Si -7.700 4.450 18.053", "Si -7.699 4.450 20.411", "Si -5.774 5.560 21.198", "Si -5.774 5.561 23.557", "Si -3.850 0.005 24.344", "Si -3.850 0.005 26.702", "Si -1.924 1.117 27.488", "Si -1.924 1.117 29.846", "Si 0.002 2.228 30.636", "Si -1.925 1.115 18.053", "Si -1.925 1.116 20.411", "Si 0.000 2.227 21.197", "Si 0.000 2.227 23.555", "Si -9.622 3.337 24.341", "Si -9.621 3.336 26.698", "Si -7.699 4.451 27.486", "Si -7.699 4.454 29.843", "Si -5.775 5.560 30.640", "Si -3.850 4.449 18.053", "Si -3.850 4.450 20.411", "Si -1.925 5.561 21.198", "Si -1.925 5.562 23.557", "Si 0.001 0.005 24.344", "Si 0.001 0.005 26.702", "Si -9.623 1.115 27.492", "Si -9.621 1.116 29.853", "Si -7.698 2.236 30.634", "Si -9.625 1.115 18.052", "Si -9.624 1.115 20.410", "Si -7.699 2.226 21.195", "Si -7.699 2.226 23.552", "Si -5.776 3.337 24.341", "Si -5.777 3.336 26.698", "Si -3.853 4.447 27.482", "Si -3.856 4.447 29.837", "Si -1.924 5.551 30.602", "Si 0.000 4.449 18.053", "Si 0.000 4.450 20.411", "Si -9.624 5.561 21.198", "Si -9.624 5.561 23.557", "Si -7.699 0.005 24.343", "Si -7.699 0.006 26.701", "Si -5.775 1.115 27.492", "Si -5.775 1.116 29.853", "Si -3.849 2.228 30.636", "Si -5.776 5.561 33.004", "Si -3.828 6.659 33.740", "Si -3.796 6.655 36.078", "Si -1.923 1.112 37.027", "Si -1.924 5.543 32.949", "Si -0.019 6.659 33.740", "Si -11.599 6.655 36.078", "Si -9.718 1.070 36.982", "Si -3.850 2.226 32.997", "Si -1.923 3.336 33.771", "Si -1.922 3.330 36.122", "Si -0.024 4.465 37.017", "Y -11.508 0.051 39.205", "Y -3.883 0.050 39.204", "Y -1.921 3.262 39.185", "Si -9.491 1.217 41.329", "Si -5.900 1.216 41.328", "Si -1.921 0.717 41.294", "Si -3.766 2.228 41.238", "Si -11.626 2.229 41.238", "Y -11.463 0.054 43.365", "Y -3.927 0.054 43.365", "Y -1.921 3.206 43.388", "Si -11.546 2.226 32.997", "Si -9.624 3.338 33.795", "Si -9.634 3.342 36.150", "Si -7.696 4.536 36.976", "Si -7.698 2.243 32.992", "Si -5.771 3.338 33.796", "Si -5.759 3.342 36.150", "Si -3.820 4.465 37.018", "Si -9.620 5.561 33.003", "Si -7.698 0.029 33.769", "Si -7.698 0.065 36.110", "Si -5.676 1.070 36.982", "Y -5.526 3.424 39.240", "Y -9.867 3.424 39.240", "Y -7.696 6.425 39.255", "Si -3.458 4.634 41.304", "Si -0.383 4.635 41.305", "Si -7.696 4.244 41.361", "Si -9.697 5.537 41.229", "Si -5.694 5.536 41.229", "Y -5.664 3.382 43.341", "Y -9.726 3.383 43.341", "Y -7.694 6.581 43.324", "Si -3.582 4.594 45.438", "Si -0.258 4.595 45.438", "Si -7.694 4.110 45.416", "Si -9.609 5.551 45.405", "Si -5.779 5.550 45.406", "Y -5.672 3.388 47.498", "Y -9.715 3.389 47.498", "Y -7.693 6.552 47.491", "Si -3.564 4.605 49.576", "Si -0.272 4.605 49.576", "Si -7.693 4.116 49.579", "Si -9.619 5.552 49.598", "Si -5.766 5.551 49.598", "Y -5.673 3.384 51.653", "Y -9.710 3.384 51.653", "Y -7.692 6.556 51.653", "Si -3.569 4.599 53.726", "Si -0.265 4.599 53.726", "Si -7.692 4.126 53.726", "Si -9.617 5.553 53.726", "Si -5.767 5.553 53.726", "Si -9.337 1.275 45.423", "Si -6.051 1.274 45.423", "Si -1.919 0.814 45.457", "Si -3.855 2.217 45.428", "Si -11.534 2.218 45.427", "Y -11.437 0.051 47.498", "Y -3.949 0.051 47.498", "Y -1.919 3.217 47.496", "Si -9.336 1.272 49.577", "Si -6.049 1.271 49.577", "Si -1.918 0.780 49.582", "Si -3.844 2.216 49.597", "Si -11.540 2.216 49.597", "Y -11.447 0.050 51.653", "Y -3.936 0.050 51.653", "Y -1.917 3.222 51.653", "Si -9.344 1.265 53.726", "Si -6.040 1.265 53.726", "Si -1.917 0.792 53.726", "Si -3.842 2.219 53.726", "Si -11.541 2.219 53.726", "Cl -7.697 2.229 38.742"]}, "notes_on_the_results": {"warnings": ["On some of the other sites r²SCAN's Fermi level reaches a band edge, which limits their shifts.", "The cell is so narrow that on a main site, in r²SCAN, Cl presses one of its neighbours to 2.26 Å from one of its copy's, against 3.85 Å in the clean cell. So the results may be far from a lone dopant's.", "Inside Y₃Si₅, r²SCAN puts Cl 1.19 eV lower in place of Si, so the main value from there isn't counted from its lowest site.", "In r²SCAN Cl lies lower inside Y₃Si₅ than on any site that was found at the interface.", "In r²SCAN the segregation energy from Y₃Si₅ changes by +1.00 eV at the lower density, so the main value isn't a lone dopant's.", "1 of the relaxed structures had rearranged the cell in a way that also lowers the clean one, and was set aside. So the clean structure isn't the lowest of its composition."]}, "run_times": ["r²SCAN relaxation in our DFT code, 45 runs (190 to 191 atoms): 126 to 530 s each on 16 vCPUs (AMD EPYC, Intel Xeon).", "search of the dopant's sites with the learned potential PET-MAD (190 atoms): 803 s on 16 vCPUs (AMD EPYC).", "r²SCAN single point in our DFT code, 20 runs (2 to 191 atoms): 3 to 519 s each on 16 vCPUs (AMD EPYC).", "run in our DFT code that needed a larger machine, 3 runs (191 atoms): 570 to 2,974 s each on 16 vCPUs (AMD EPYC).", "r²SCAN relaxation in our DFT code, 7 runs (191 to 381 atoms): 235 to 1,445 s each on 32 vCPUs (AMD EPYC).", "HSE06 single point in our DFT code, 4 runs (190 to 191 atoms): 237 to 471 s each on 60 vCPUs (AMD EPYC, Intel Xeon).", "HSE06 single point in our DFT code, 4 runs (190 to 191 atoms): 188 to 232 s each on 32 vCPUs (AMD EPYC).", "r²SCAN single point in our DFT code, 4 runs (380 to 381 atoms): 298 to 537 s each on 32 vCPUs (AMD EPYC).", "r²SCAN band edges of a bulk crystal in our DFT code, 2 runs (2 atoms): 5 s each on 16 vCPUs (AMD EPYC).", "HSE06 band edges of a bulk crystal in our DFT code (2 atoms): 7 s on 16 vCPUs (AMD EPYC)."]}